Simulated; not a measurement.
{"formula": "Ca3Ga3TaSi2O14", "space_group": "P321", "property": "the elastic constants, and the bulk, shear and Young's moduli", "method": {"name": "small strains, starting from the crystal as relaxed in BEEF-vdW", "program": "VASP 6.6.1", "run_in": "BEEF-vdW", "as_run": ["VASP strained the relaxed crystal, in BEEF-vdW."], "in_general": "The cell is strained slightly along each independent direction, its atoms are relaxed, and the elastic constants are read from the stresses, in the ground state's own method and magnetic order. The moduli are Hill's means for a dense polycrystal at 0 K. They say how a perfect crystal gives at first, and nothing of when it yields or breaks. Our DFT code, VASP or ABINIT gives the forces and stresses, and our own scripts fit the constants to them. Outside our DFT code they also relax the atoms, and they correct VASP's stress for its cutoff."}, "notes": ["VASP strained the relaxed crystal, in BEEF-vdW."], "structure": {"cell": {"a": 8.242, "c": 5.037}, "sites": [["Ca", "3e", 0.4212, 0, 0], ["Ga", "3f", 0.7418, 0, 0.5], ["Ta", "1a", 0, 0, 0], ["Si", "2d", "1/3", "2/3", 0.5511], ["O", "2d", "1/3", "2/3", 0.2327], ["O", "6g", 0.0877, 0.225, 0.2337], ["O", "6g", 0.1549, 0.6752, 0.6905]], "relaxed_in": "BEEF-vdW", "starting_structure": "a measured one from the Crystallography Open Database"}, "values": {"bulk_modulus_in_GPa": 98, "shear_modulus_in_GPa": 35, "Young's_modulus_in_GPa": 93}, "notes_on_the_results": {"notes": ["Elastic constants in GPa (atoms relaxed under strains of about 1%, x along a and y in the plane of a and b): C₁₁ = 144, C₁₂ = 65.2, C₁₃ = 67.9, C₃₃ = 201, C₄₄ = 24.0, C₁₄ = −0.5.", "A polycrystal, by Hill's mean: bulk modulus 97.9 GPa, shear modulus 34.8 GPa, Young's modulus 93.4 GPa, Poisson's ratio 0.34."]}, "run_times": {"this_calculation": ["The learned potential PET-OMat, finite-difference Hessian to precondition DFT's relaxation, 5 runs (23 atoms): 11 to 12 s each on 4 vCPUs (AMD EPYC), summing to 59 s.", "VASP, BEEF-vdW relaxation in a fixed cell for the elastic constants, 5 runs (23 atoms, 72 k-points): from 2.6 min (2 steps) to 15 min (6 steps) on 32 vCPUs (AMD EPYC), summing to 44 min.", "Together these used 24 vCPU-hours."]}}